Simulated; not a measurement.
{"material": "amorphous Si₅₃Zn₃₈B₉ oxide", "nominal_atomic_percent": {"B": 3.5, "O": 61.17, "Si": 20.58, "Zn": 14.76}, "how_its_cells_were_made": "The learned potential PET-MAD-S 1.6 cooled 6 melts of about 102 atoms (starting temperature 3700 to 4400 K) at 100 to 120 K/ps, with its pressure corrected to DFT's, to 45% of their starting temperature, and then to 300 K in a few ps. VASP, in r²SCAN+rVV10 without spin, then relaxed each glass's atoms and volume at 0 K. Springs kept the hot anions from pairing. So fast a quench leaves more disorder than a real glass has, and the composition may really crystallise or unmix.", "cell": "Number 4 of 6. One cell's values scatter about the glass's.", "atoms_in_the_cell": {"B": 4, "O": 61, "Si": 20, "Zn": 15}, "structure": {"method": "A learned potential's quench, last relaxed in r²SCAN+rVV10 by our DFT code.", "cubic_cell_side_angstrom": 10.877, "positions_angstrom": {"B": [[8.58, 2.98, 7.15], [5.66, 5.12, 1.43], [1.29, 2.21, 4.99], [7.06, 4.9, 6.5]], "O": [[7.92, 4.18, 7.39], [2.01, 1.49, 4.02], [7.44, 8.93, 3.37], [9.8, 7.18, 3.38], [6.75, 6.29, 3.62], [10.55, 10.41, 4.11], [1.51, 8.88, 10.38], [6.61, 4.2, 1.77], [3.45, 3.98, 10.59], [9.9, 6.39, 7.89], [2.92, 5.51, 5.9], [1.54, 9.98, 5.91], [8.71, 9.26, 0.22], [8.39, 10.09, 8.71], [2.31, 3.0, 5.69], [7.1, 6.23, 6.7], [5.75, 6.1, 0.55], [2.78, 7.29, 1.23], [4.41, 4.81, 2.07], [0.72, 6.92, 5.87], [0.18, 3.16, 4.22], [8.94, 2.62, 5.9], [10.59, 10.75, 10.28], [2.52, 10.08, 8.32], [4.98, 1.78, 6.37], [8.51, 3.89, 3.65], [5.83, 0.52, 1.25], [8.04, 8.57, 6.48], [0.44, 1.56, 1.48], [7.69, 7.0, 9.59], [3.15, 4.02, 8.02], [2.09, 0.66, 10.43], [10.09, 5.02, 1.77], [10.79, 2.43, 10.01], [1.67, 9.45, 2.13], [9.72, 5.13, 5.48], [5.4, 0.59, 8.68], [8.91, 2.2, 8.19], [3.93, 9.57, 10.6], [0.17, 7.44, 1.09], [3.75, 2.18, 1.51], [0.74, 4.57, 7.1], [0.49, 1.46, 5.89], [8.45, 1.17, 10.5], [2.66, 7.35, 4.05], [5.08, 8.23, 2.72], [4.23, 10.33, 6.38], [2.05, 4.28, 2.02], [5.39, 2.11, 3.53], [8.45, 6.89, 1.14], [3.01, 8.03, 6.62], [6.32, 8.67, 0.24], [3.85, 6.39, 9.44], [4.06, 0.01, 3.16], [6.26, 4.21, 5.68], [6.96, 0.01, 6.63], [5.75, 8.06, 5.27], [5.49, 4.51, 8.78], [5.78, 8.18, 7.92], [8.63, 3.93, 10.2], [9.74, 10.46, 6.57]], "Si": [[2.55, 10.04, 9.92], [9.01, 10.53, 10.13], [6.25, 7.81, 3.75], [3.4, 3.73, 1.3], [1.53, 8.29, 1.0], [5.42, 0.38, 7.11], [8.28, 10.05, 7.1], [3.94, 4.8, 9.28], [6.59, 7.8, 6.63], [4.79, 1.2, 2.32], [10.69, 5.84, 6.66], [9.17, 2.47, 9.77], [0.14, 10.8, 5.64], [2.84, 9.61, 6.83], [2.26, 4.26, 6.69], [9.92, 6.64, 1.86], [2.33, 7.0, 5.59], [9.61, 3.6, 4.79], [7.75, 7.91, 0.04], [0.59, 1.15, 10.79]], "Zn": [[3.36, 9.05, 3.13], [2.83, 6.01, 2.68], [6.5, 3.65, 3.74], [8.31, 4.52, 1.15], [9.3, 9.04, 3.78], [8.7, 5.48, 8.97], [6.29, 9.69, 1.96], [5.82, 6.62, 9.04], [4.44, 7.6, 0.23], [3.86, 1.45, 4.77], [8.48, 5.95, 4.13], [1.12, 0.27, 2.83], [0.37, 3.41, 2.22], [5.25, 3.36, 7.28], [5.53, 10.59, 10.29]]}}, "density": {"method": "The volume that VASP's r²SCAN+rVV10 gave after the learned potential's quench.", "known_error": "It was 4% from the measured density (root mean square) in 45 oxide glasses and dense films.", "g_per_cm3": 3.31}, "thermal_conductivity": {"method": "Calculated by the harmonic theory of Allen and Feldman, in r²SCAN+rVV10 without spin, by our plane-wave PAW DFT code. That relaxed the cell's atoms again at its volume, to 0.003 eV/Å, and found its force constants by perturbation theory, at 500 eV and Γ. They were interpolated to 4×4×4 wavevectors, with the long-ranged forces of the Born charges. A mode's diffusivity sums its couplings to the others by the heat flux, and we gave that sum's delta function a Gaussian's standard deviation of 1.4 meV, which is four spacings of the lower half of the modes. The modes have Bose–Einstein statistics, and the structure is frozen at every temperature. Anharmonicity, the long free paths of sound waves, any electrons' heat and a film's interfaces are left out.", "known_error": "It usually reads low, and it failed its check on films. For about 55 bulk oxide glasses at room temperature, it gave a median 0.8 of the measured value, and 0.65 to 1.1 for eight in ten. About a quarter of those were measured as diffusivities, which we multiplied by our own heat capacities. For 19 oxide and nitride films the median was 0.8 too, but that range was 0.5 to 1.6, and it predicted the changes between one laboratory's films no better than assuming none. In–Zn and In–Ga–Zn oxides read 0.45 to 0.75, and no oxide of Hf or Zr could be checked. Other temperatures are nearly unchecked, and the cold values can be much lower still, as Si₃N₄'s was at 100 K.", "at_300_k_w_per_m_k": 0.72, "along_x_y_and_z_at_300_k_w_per_m_k": [0.699, 0.799, 0.662], "by_temperature_w_per_m_k": {"100 K": 0.408, "150 K": 0.533, "200 K": 0.616, "250 K": 0.675, "300 K": 0.72, "400 K": 0.783, "500 K": 0.823, "600 K": 0.849}}, "dielectric_response": {"method": "Perturbation theory in r²SCAN+rVV10 by our DFT code, on a shifted 2×2×2 mesh, with the ions' part from the harmonic modes at Γ. One soft mode can dominate that part in a cell.", "known_error": "These weren't themselves checked against measurements. In 356 oxide cells both constants were a median 2% above those of a method in VASP, whose static constant erred by about 25% against measured oxides. That one was 1.6 to 1.8 times too high for five of nine films with much La or Zr, and only 0.4 to 0.6 of the four highest measured constants, those of Nb₂O₅, SrTa₂O₆, LaLuO₃ and a bismuth borate.", "electronic_dielectric_constant": 2.66, "static_dielectric_constant": 7.01, "mean_born_charges_e": {"B": 2.27, "O": -1.71, "Si": 3.22, "Zn": 2.07}}, "run_times": ["r²SCAN+rVV10 relaxation, perturbation theory with a field and Allen–Feldman sums in our DFT code (100 atoms): 440 s on 16 vCPUs (AMD EPYC)."]}